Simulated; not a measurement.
{"formula": "Sr(OH)2", "space_group": "Pnma", "property": "point defect", "of": {"defect": "Li on Sr's site"}, "method": {"name": "r²SCAN supercell at one k-point, searched from several starting structures in PBEsol, corrected for its size, and set against HSE06's band edges", "program": "VASP 6.6.1, with our DFT code for the band edges and the permittivity, and pydefect 0.10.1 for the correction", "known_error": "Twenty-four acceptors' levels were 0.26 eV from measured ones on average, and mostly too deep, and localised holes were up to 0.8 eV too deep; formation energies were 0.5 eV off for Schottky and Frenkel pairs, nearly all in halides, and a like calculation of neutral oxygen vacancies was 0.8 eV off."}, "notes": ["Charges from +1 to −1 were calculated, in a supercell of 80 atoms whose images lie 9.9 Å apart. There, at one mean-value k-point, away from Γ, VASP relaxed eight defect structures with PBEsol, and then, with r²SCAN, the best at each charge that the defect held. A relaxation stops, often at its first step in the second functional, once it is predicted to gain under 4 meV more in the first or 8 meV in the second, and that gain is counted. One that runs out of steps may have up to 50 meV left. The size correction (after Kumagai and Oba) uses a static permittivity of 8.8 to 9.6 by axis.", "The remaining notes are on the crystal's structure and ground state.", "The gap in r²SCAN is typically 20 to 30% too narrow, by our tests."], "caution": "Some of these results are doubtful; see the notes after them.", "structure": {"cell": {"a": 9.833, "b": 3.915, "c": 6.041}, "sites": [["Sr", "4c", 0.1602, 0.25, 0.102], ["O", "4c", 0.3737, 0.25, 0.8706], ["O", "4c", 0.3939, 0.25, 0.3473], ["H", "4c", 0.4093, 0.25, 0.1885], ["H", "4c", 0.4717, 0.25, 0.8718]], "relaxed_in": "r²SCAN", "starting_structure": "a calculated one from the Materials Project"}, "values": {"host_band_gap_eV": 5.92, "stable_charges": [0, -1], "further_charges_may_be_stable": true, "transition_levels": [{"charges": "0/-1", "above_valence_band_eV": 1.82, "below_conduction_band_eV": 4.09, "kind": "hole localised at the defect"}], "formation_energy_with_fermi_level_at_valence_band_top_eV": {"0": 1.93, "-1": 3.75}, "formation_energy_with_fermi_level_in_mid_gap_eV": 0.79, "growth_for_these_energies": {"favours_the_defect": "most", "chemical_potentials_from_elements_at_0_K_eV": {"Li": -2.75, "Sr": -5.53}, "in_equilibrium_with": ["O₂ gas at 1000 K and 1 bar", "solid Sr(OH)₂·H₂O from the Materials Project", "solid LiOH from the Materials Project"]}, "unpaired_electrons": {"0": 1, "-1": 0}, "capture_of_a_carrier": {"charge_before": 0, "captures": "electron", "zero_phonon_line_eV": 4.09, "relaxation_energy_eV": 1.75, "mean_phonon_energy_meV": 106, "huang_rhys_factor": null, "classical_barrier_to_nonradiative_capture_eV": 0.78, "emission_peak_if_radiative_eV": 2.34, "emission_width_at_300_K_eV": 1.03}}, "ground_state": {"method": "r²SCAN", "program": "our DFT code", "energy_above_hull_meV_per_atom": 0, "magnetic_order": "none"}, "notes_on_the_results": {"notes": ["Aligned by the mean electrostatic potential, HSE06's valence-band top lies 0.83 eV below r²SCAN's, and its conduction-band bottom 0.34 eV above r²SCAN's, whose gap is 4.75 eV with the supercell's settings. Unless it is said below, a deep level stays put while those edges move, so its depth changes by that edge's shift.", "At the level (0/−1) the hole is localised on a single O (one with 1 H and 2 Sr neighbours). Its energy is taken from the orbital that it empties, in the distorted cell with that orbital filled, since r²SCAN would spread it out, and moves with the valence-band top from r²SCAN to HSE06. It isn't known whether the defect can turn positive, since no starting structure put a second hole into the first one's distortion.", "At a charge of −1, it has 3 O at 1.93 to 1.98 Å and 1 H at 2.59 Å, where Sr had 4 H at 2.50 to 2.86 Å and 7 O at 2.52 to 2.73 Å (of which 4 O are now 3.02 to 3.71 Å away and 3 H are now 3.26 to 3.29 Å away), and lies 1.0 Å off the site. At a charge of 0 the defect has the localised hole. 89% of its orbital is on one O. The O's bond to H, of 0.97 Å, lengthens by 0.05 Å, and its 2 bonds to Sr, of 2.48 to 2.52 Å, lengthen by between 0.22 and 0.33 Å. The O moves 0.45 Å relative to those neighbours.", "At a charge of 0 the defect can capture an electron from the conduction-band bottom, which frees 4.09 eV. The atoms then move, by 4.5 amu^½ Å in mass-weighted distance, and give 1.75 eV to phonons, so the emission peaks at 2.34 eV. Of that relaxation, 0.60 eV is the correction for the cell's size, mostly for the ions' polarisation beyond it. The motion and its forces are only those within the cell. By the forces that set off that motion, the phonons' mean energy is 106 meV, and so the Huang–Rhys factor is 17. That makes the band 1.01 eV wide at half its height in the cold, and 1.03 eV at 300 K. The two states' parabolas cross 0.78 eV up, which is the classical barrier to capture without light. Any error in HSE06's gap passes into these energies. Stiff modes rule the phonons' mean energy, and far softer ones the atoms' motion, so that Huang–Rhys factor can't be trusted. In our tests in GaN, this method's emission peaks were 0.15 to 0.9 eV too low.", "By this method a hole also traps itself in the perfect crystal, by 1.03 eV, so no more than the rest of its depth binds it to the defect.", "H₂ and O₂ are taken as no richer than at 1000 K and 1 bar, and all else is at 0 K. With the Fermi level less than 2.17 eV below the conduction-band bottom its energy is below zero, so it would form until it had pushed the Fermi level back.", "Only the nearest neighbours are listed, so longer bonds may be left out. HSE06 often makes so wide a gap too narrow, by a few tenths of an eV or, in the widest, by over 2 eV, so levels may lie further from one edge or both than is given, and one just inside the true gap may be missed. The edges' error also passes into the formation energies of charged states, and of those with a shallow or localised carrier.", "The remaining notes are on the crystal's structure and ground state.", "An estimate puts this formula's other structure higher. It rests on a stored DFT result in ABINIT's r²SCAN, shifted by a fit to the scale of our DFT code's r²SCAN. Only the shift depends on a structure that a learned potential relaxed."]}, "run_times": {"this_property": ["Our DFT code, r²SCAN single point (20 atoms, 40 k-points): 6 s on 4 vCPUs (Intel Xeon).", "Our DFT code, HSE06 single point with band energies (20 atoms, 30 k-points, bands at 2 k-points): 36 s on 16 vCPUs (AMD EPYC).", "Our DFT code, r²SCAN single point with band energies (20 atoms, 96 k-points, bands at 4 k-points): 15 s on 4 vCPUs (Intel Xeon).", "Our DFT code, r²SCAN DFPT Γ-point phonons, permittivity and Born charges with their ground state (20 atoms, 40 k-points, further k-points of its own for the field's response): 32 s on 16 vCPUs (AMD EPYC).", "pydefect, finite-size charge corrections, 18 runs: 1 to 5 s each on 4 vCPUs, summing to 48 s.", "Its runs, timed or not, include those on the perfect crystal, and any on an element, but not those behind its hull of competing phases."]}}